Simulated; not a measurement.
{"formula": "Rb3Pb2CeSe6", "space_group": "C2/m", "property": "Bader charges", "method": {"name": "r²SCAN+rVV10, with Bader's analysis of the density", "program": "our DFT code", "known_error": "In our tests on over 100 crystals, our DFT code's and VASP's mean charges of an element differed by 0.01 e in the median, and by about 0.3 e at most, in perchlorates, where our DFT code's match a calculation with all the electrons."}, "notes": ["A Bader charge is not an oxidation state: in a salt it's usually smaller, and in an alloy it also counts how the atoms share the space.", "Our own script averages the atoms' charges, and gives any maximum of the density on a bond between two like atoms of a non-metal or metalloid to those atoms.", "Electrons between the atoms, as in an electride, count as an atom's unless the density has a maximum there.", "The values leave out spin–orbit coupling.", "The remaining notes are on the crystal's structure and ground state.", "r²SCAN leaves the 4f electron of trivalent Ce at the Fermi level, which can make an insulator a metal. A partly filled 4f shell has several states in r²SCAN, and a calculation can end in one that is up to 0.1 eV per atom above the lowest."], "structure": {"cell": {"a": 7.513, "b": 13.004, "c": 8.269, "beta": 107.55}, "sites": [["Rb", "2a", 0, 0, 0], ["Rb", "4g", 0, 0.3268, 0], ["Pb", "4h", 0, 0.1658, 0.5], ["Ce", "2d", 0, 0.5, 0.5], ["Se", "4i", 0.2511, 0, 0.7049], ["Se", "8j", 0.2261, 0.341, 0.7022]], "relaxed_in": "r²SCAN+rVV10", "starting_structure": "a calculated one from the Alexandria database"}, "values": {"mean_charges_e": {"Rb": 0.79, "Pb": 0.99, "Ce": 1.86, "Se": -1.03}, "mean_basin_volumes_Å3": {"Rb": 28.8, "Pb": 25.2, "Ce": 19.9, "Se": 38.1}}, "ground_state": {"method": "r²SCAN+rVV10", "program": "our DFT code", "energy_above_hull_meV_per_atom": 33, "magnetic_order": "none"}, "notes_on_the_results": {"notes": ["The remaining notes are on the crystal's structure and ground state.", "The ground state's Fermi level lies about 0.2 eV below a gap of about 0.7 eV, with 1 hole between them for every 12 atoms."]}, "run_times": {"this_property": ["Our DFT code, r²SCAN+rVV10 single point with Bader charges (12 atoms, 240 k-points): 48 s on 16 vCPUs (Intel Xeon)."]}}